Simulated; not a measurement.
{"formula": "LaCo4Ge4", "space_group": "I4/m", "property": "plasma frequency and Fermi velocity", "method": {"name": "r²SCAN", "program": "The DFT code and BoltzTraP2 26.3.1", "known_error": "In our tests on 28 metals, its plasma frequencies missed the measured ones by 13% in the median and were mostly too high, most of all in the magnets Fe and FeSn, at 1.7 and 2.6 times the measured."}, "notes": ["BoltzTraP2 interpolated the bands from 272 irreducible k-points. The sums over the Fermi surface are at 300 K, without spin–orbit coupling. The plasma frequency is Drude's, unscreened. All electrons are taken to have one mean free path λ, which isn't calculated. Correlations that make electrons heavier are left out.", "These are the figures of the magnetic order that is given, and can change much with that order.", "The remaining notes are on the crystal's structure and ground state.", "r²SCAN puts the magnetic metals Cr, Fe and Co too low in energy beside many of their compounds, so one that has been made can seem unstable, most of all where that element is among its competing phases.", "r²SCAN can give a metal moments that are too large, or that the real one lacks, and can choose the wrong order."], "values": {"plasma_frequency_eV": 2.22, "rms_fermi_velocity_1e5_m_per_s": 2.23, "resistivity_times_mean_free_path_1e-16_ohm_m2": 24.7, "lowest_plasma_frequency_eV": 2.05, "highest_plasma_frequency_eV": 2.54, "resistivity_times_mean_free_path_along_best_axis_1e-16_ohm_m2": 18.5, "resistivity_times_mean_free_path_along_worst_axis_1e-16_ohm_m2": 29.8}, "structure": {"cell": {"a": 7.994, "c": 4.395}, "sites": [["La", "2a", 0, 0, 0], ["Co", "8h", 0.1019, 0.3833, 0], ["Ge", "8h", 0.2114, 0.6539, 0]], "relaxed_in": "r²SCAN", "starting_structure": "a calculated one from the Alexandria database"}, "ground_state": {"method": "r²SCAN", "program": "dft", "energy_above_hull_meV_per_atom": 83, "magnetic_order": "antiferromagnetic"}, "notes_on_the_results": {"notes": ["The plasma frequency is 2.05 eV in the ab plane and 2.54 along c, with a root mean square of 2.22. On their own k-mesh, these sums have 0.59 states per eV and atom at the Fermi level.", "The resistivity times λ is 29.8 × 10⁻¹⁶ Ω m² in the ab plane and 18.5 along c, with a harmonic mean of 24.7."]}, "run_times": {"this_property": ["r²SCAN single point with band energies, 5 runs (18 atoms, 384 k-points, spin-polarised): from 45 s (bands at 44 k-points) to 2.6 min (bands at 320 k-points) on 16 vCPUs (Intel Xeon), summing to 8.0 min.", "BoltzTraP2, band interpolation and Boltzmann transport, 3 runs (18 atoms): from 3 s (12 bands, 44 irreducible k-points) to 4 s (12 bands, 272 irreducible k-points) on 4 vCPUs (AMD EPYC), summing to 11 s.", "Together these used 2.1 vCPU-hours."]}}